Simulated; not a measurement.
{"formula": "Ba2SrAg3", "space_group": "P4/mmm", "property": "plasma frequency and Fermi velocity", "method": {"name": "r²SCAN", "program": "The DFT code and BoltzTraP2 26.3.1", "known_error": "In our tests on 28 metals, its plasma frequencies missed the measured ones by 13% in the median and were mostly too high, most of all in the magnets Fe and FeSn, at 1.7 and 2.6 times the measured."}, "notes": ["BoltzTraP2 interpolated the bands from 1734 irreducible k-points. The sums over the Fermi surface are at 300 K, without spin–orbit coupling. The plasma frequency is Drude's, unscreened. All electrons are taken to have one mean free path λ, which isn't calculated. Correlations that make electrons heavier are left out."], "structure": {"cell": {"a": 4.041, "c": 11.939}, "sites": [["Ba", "2g", 0, 0, 0.3285], ["Sr", "1a", 0, 0, 0], ["Ag", "1d", 0.5, 0.5, 0.5], ["Ag", "2h", 0.5, 0.5, 0.1474]], "relaxed_in": "r²SCAN", "starting_structure": "a calculated one from the Alexandria database"}, "values": {"plasma_frequency_eV": 4.07, "rms_fermi_velocity_1e5_m_per_s": 4.75, "resistivity_times_mean_free_path_1e-16_ohm_m2": 15.5, "lowest_plasma_frequency_eV": 3.94, "highest_plasma_frequency_eV": 4.14, "resistivity_times_mean_free_path_along_best_axis_1e-16_ohm_m2": 14.7, "resistivity_times_mean_free_path_along_worst_axis_1e-16_ohm_m2": 17.5}, "ground_state": {"method": "r²SCAN", "program": "dft", "energy_above_hull_meV_per_atom": 49, "magnetic_order": "none"}, "notes_on_the_results": {"notes": ["The plasma frequency is 4.14 eV in the ab plane and 3.94 along c, with a root mean square of 4.07. On their own k-mesh, these sums have 0.91 states per eV and atom at the Fermi level.", "The resistivity times λ is 14.7 × 10⁻¹⁶ Ω m² in the ab plane and 17.5 along c, with a harmonic mean of 15.5."]}, "run_times": {"this_property": ["r²SCAN single point with band energies, 2 runs (6 atoms, 256 k-points): 17 s (bands at 115 k-points) and 18 s (bands at 50 k-points) on 4 vCPUs (Intel Xeon).", "r²SCAN single point with band energies, 8 runs (6 atoms, 256 k-points): from 6 s (bands at 320 k-points) to 16 s (bands at 867 k-points) on 16 vCPUs (AMD EPYC), summing to 1.7 min.", "BoltzTraP2, band interpolation and Boltzmann transport, 5 runs (6 atoms, 5 bands): from 8 s (115 irreducible k-points) to 25 s (1,734 irreducible k-points) on 4 vCPUs (AMD EPYC), summing to 62 s.", "Together these used 33 vCPU-minutes."]}}